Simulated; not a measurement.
{"formula": "CsAuSe", "space_group": "Cmcm", "property": "spin–orbit splittings at the band edges", "method": {"name": "r²SCAN with spin–orbit coupling", "program": "dft", "known_error": "In our tests on 11 semiconductors with no atom heavier than tellurium, r²SCAN's split-off energies were typically 5% under the measured ones (in Carrier and Wei, arXiv:cond-mat/0403409), while its gaps are usually too narrow, and its spin splittings have had only one test against measurement (Sakano et al., arXiv:1205.3005)."}, "notes": ["The bands, and so the gap, were made self-consistent with spin–orbit coupling, with no atom moved.", "The crystal has an inversion, which with time reversal keeps every level twofold, so no band's spins are split.", "Coordinates of k are in the reciprocal axes of the conventional cell.", "The remaining notes are on the crystal's structure and ground state.", "The gap in r²SCAN+rVV10 is typically 20 to 30% too narrow, by our tests.", "With spin–orbit coupling a gap in r²SCAN+rVV10 is usually too narrow, so it needn't be nearer the real one than the gap without."], "caution": "The crystal's structure or ground state is in some doubt; see the notes after the results.", "values": {"r²SCAN_gap_without_the_coupling_eV": 2.08, "r²SCAN_gap_with_the_coupling_eV": 1.97, "valence_top_at": "zone-boundary point k = (0, 1, 0)", "conduction_bottom_at": "near k = (0, 0.13, 0)", "valence_spin_splitting_meV": 0, "valence_spin_splitting_coefficient_α_eV_Å": 0, "conduction_spin_splitting_meV": 0, "conduction_spin_splitting_coefficient_α_eV_Å": 0}, "structure": {"cell": {"a": 7.095, "b": 8.64, "c": 6.821}, "sites": [["Cs", "4c", 0, 0.3722, 0.25], ["Au", "4a", 0, 0, 0], ["Se", "4c", 0, 0.799, 0.25]], "relaxed_in": "r²SCAN+rVV10", "starting_structure": "a measured one from the Crystallography Open Database"}, "ground_state": {"method": "r²SCAN+rVV10", "program": "dft", "energy_above_hull_meV_per_atom": 0, "magnetic_order": "none"}, "notes_on_the_results": {"notes": ["Without the coupling, neither edge is a threefold level that lies clear of the other bands, so no split-off energy is given.", "The remaining notes are on the crystal's structure and ground state.", "Learned potentials relaxed some other structures of this formula and put them higher, and DFT didn't calculate them, so one may still be lower."]}, "run_times": {"this_property": ["r²SCAN single point, 2 runs (6 atoms): 7 s (48 k-points) and 12 s (192 k-points) on 4 vCPUs (AMD EPYC).", "r²SCAN single point with band energies, 2 runs (6 atoms, 48 k-points): 10 s (bands at 13 k-points) and 15 s (bands at 70 k-points) on 4 vCPUs (AMD EPYC).", "r²SCAN+SOC single point with band energies (6 atoms, 48 k-points, with a search for the band edges over many further k-points): 8 s on 16 vCPUs (AMD EPYC).", "Together these used 5.1 vCPU-minutes."]}}